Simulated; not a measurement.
{"formula": "RbNaTlF3", "space_group": "P2_1/m", "property": "relaxed structure and formation energy", "method": {"name": "r²SCAN", "program": "our DFT code", "known_error": "On oxides and halides in our tests, it missed measured formation enthalpies by 0.07 eV per atom and volumes by 1% on average. Its competing phases and elements may have used any of our builds. Put on one zero, their energies agreed within 0.13 meV per atom in nine of ten, but about one magnetic run in fifty ended in another state."}, "notes": ["A learned potential took the relaxation's first steps, and DFT finished it. No distortion of lower symmetry was looked for, except any that an order of spins or orbitals brings, so the crystal may be unstable against one.", "The values with spin–orbit coupling rest on a further run, with no atom moved. All the others leave it out. In our tests on six compounds, our DFT code and VASP differed by 0.01 eV per atom on average in the coupling's effect on the formation energy.", "The hull is built from a list of measured and predicted phases of these elements, in the same method. Most of those were relaxed by a learned potential and then loosely by DFT, which in a few left the potential's cell as it was.", "Without spin–orbit coupling, which lowers free atoms of Tl, Pb, Bi and Po, the cohesive energy is too high.", "A label such as F1 counts that element's sites, in the structure's order.", "The formation energy is relative to bcc Rb, bcc Na, hcp Tl and F₂ molecules.", "Our list of phases has no other structure of this formula, so none was compared.", "Without spin–orbit coupling, the gap in r²SCAN of a halide of Tl or Pb is typically about 10% too narrow.", "With spin–orbit coupling a gap in r²SCAN is usually too narrow, so it needn't be nearer the real one than the gap without."], "values": {"formation_energy_eV_per_atom": -2.509, "energy_above_hull_meV_per_atom": 59, "cohesive_energy_eV_per_atom": 3.6, "band_gap_eV": 3.35, "gap_is_direct": false, "least_direct_gap_eV": 3.37, "density_g_per_cm3": 5.08, "volume_Å3_per_atom": 20.14, "magnetic_order": "none", "formation_energy_with_spin_orbit_eV_per_atom": -2.482, "band_gap_with_spin_orbit_eV": 3.19, "least_direct_gap_with_spin_orbit_eV": 3.21, "dimensions_of_bonding": 3, "is_polar": false, "nearest_neighbours_Å": {"Na–F": 2.26, "Tl–F": 2.44, "Rb–F": 2.77}, "neighbours": {"Rb": "7 F at 2.77 to 2.89 Å", "Na": "5 F (2 at 2.26, 1 at 2.27 and 2 at 2.36 Å) [NaF₅ square pyramid]", "Tl": "4 F (1 at 2.44, 2 at 2.56 and 1 at 2.66 Å) [TlF₄, all to one side, with angles of 73, 75, 86 and 125°]", "F1": "2 Na at 2.26 Å (101° apart) and 3 Rb (2 at 2.77 and 1 at 2.79 Å)", "F2": "3 Na (1 at 2.27 and 2 at 2.36 Å), 1 Tl at 2.66 Å and 2 Rb at 2.87 Å", "F3": "3 Tl (1 at 2.44 and 2 at 2.56 Å) and 2 Rb at 2.89 Å"}, "shortest_distances_of_other_pairs_Å": {"Na–Na": 3.14, "Rb–Rb": 3.49, "Tl–Tl": 3.49, "Rb–Na": 3.56, "Na–Tl": 3.57, "Rb–Tl": 3.97}, "lowest_mixture_of_other_formulas": [{"formula": "NaF", "space_group": "Fm-3m", "share_of_atoms": 0.333, "formation_energy_eV_per_atom": -2.951, "structure_is_from": "the Materials Project"}, {"formula": "RbF", "space_group": "Fm-3m", "share_of_atoms": 0.333, "formation_energy_eV_per_atom": -2.87, "structure_is_from": "the Materials Project"}, {"formula": "TlF", "space_group": "Pbcm", "share_of_atoms": 0.333, "formation_energy_eV_per_atom": -1.882, "structure_is_from": "the Materials Project"}], "energy_above_that_mixture_meV_per_atom": 59}, "structure": {"cell": {"a": 7.231, "b": 3.493, "c": 9.989, "beta": 106.72}, "sites": [["Rb", "2e", 0.1814, 0.25, 0.1779], ["Na", "2e", 0.6685, 0.25, 0.0933], ["Tl", "2e", 0.317, 0.25, 0.592], ["F", "2e", 0.1282, 0.25, 0.8902], ["F", "2e", 0.5224, 0.25, 0.8598], ["F", "2e", 0.6525, 0.25, 0.5876]], "relaxed_in": "r²SCAN", "before_relaxation": {"source": "a calculated one from the Alexandria database", "space_group": "P2_1/m", "cell": {"a": 7.372, "b": 3.571, "c": 10.243, "beta": 106.75}, "sites": [["Rb", "2e", 0.1804, 0.25, 0.1763], ["Na", "2e", 0.6695, 0.25, 0.0922], ["Tl", "2e", 0.3235, 0.25, 0.5925], ["F", "2e", 0.1257, 0.25, 0.8894], ["F", "2e", 0.5233, 0.25, 0.8608], ["F", "2e", 0.6603, 0.25, 0.5876]]}}, "notes_on_the_results": {"notes": ["Through its 5 F, Na shares edges with 4 Na, and corners with 3 Tl. Through its 4 F, Tl shares edges with 2 Tl, and corners with 3 Na and 2 Tl (Tl–F–Tl 86°). That count leaves out Rb.", "No moments survive from a start with parallel spins.", "The band gap is indirect, from a point near k = (0.1, 0.44, −0.01) to a point near k = (0.49, 0.49, 0.01). The least direct gap lies at a point near k = (0.49, 0.49, 0.01). Here k is in the reciprocal axes of the conventional cell."]}, "run_times": {"relaxation_and_ground_state": ["The learned potential PET-MAD, first guess at the structure, which DFT may not use (12 atoms): 15 s on 4 vCPUs (AMD EPYC).", "Our DFT code, r²SCAN single point, 3 runs (12 atoms): from 7 s (24 k-points) to 21 s (160 k-points) on 4 vCPUs (Intel Xeon), summing to 43 s.", "Our DFT code, r²SCAN relaxation (12 atoms, 48 k-points, 5 steps): 11 s on 16 vCPUs (Intel Xeon).", "Our DFT code, r²SCAN single point with band energies (12 atoms, 48 k-points, bands at 110 k-points): 9 s on 16 vCPUs (Intel Xeon).", "Our DFT code, r²SCAN single point with band energies, 5 runs (12 atoms, 48 k-points): from 9 s (bands at 30 k-points) to 17 s (bands at 26 k-points) on 4 vCPUs (Intel Xeon), summing to 65 s.", "Our DFT code, r²SCAN+SOC single point with band energies, 2 runs (12 atoms, 24 k-points): 8 s (bands at 15 k-points) and 10 s (with a search for the band edges over many further k-points) on 16 vCPUs (Intel Xeon).", "Together these used 18 vCPU-minutes."]}}